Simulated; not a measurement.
{"formula": "C14H16N2O2S", "space_group": "P-1", "property": "band gap under pressure", "method": {"name": "r²SCAN+rVV10, from cells of slightly less and more volume with the shape and atoms relaxed, at 0 K", "program": "dft", "known_error": "In our tests of r²SCAN on nine mostly stiff crystals without moments, the gap's dE/d ln V was on average 1.0 eV from the measured one and its dE/dP 7 meV per GPa, though a soft crystal's error per GPa can be many times that."}, "notes": ["Its molecules, chains or layers are only weakly bound to one another, so the modulus, and any slope per GPa, is rough.", "The remaining notes are on the crystal's structure and ground state.", "In a crystal of molecules, the gap in r²SCAN+rVV10 was typically 35 to 45% narrower than by G₀W₀ in our tests."], "caution": "Some of these results are doubtful; see the notes after them.", "structure": {"cell": {"a": 7.231, "b": 9.194, "c": 10.946, "alpha": 67.81, "beta": 89.51, "gamma": 69.67}, "sites": [["C", "2i", 0.0022, 0.215, 0.0857], ["C", "2i", 0.061, 0.2033, 0.9673], ["C", "2i", 0.0962, 0.083, 0.2074], ["C", "2i", 0.1811, 0.551, 0.6944], ["C", "2i", 0.2148, 0.0594, 0.9712], ["C", "2i", 0.2507, 0.9373, 0.212], ["C", "2i", 0.3092, 0.9274, 0.093], ["C", "2i", 0.3283, 0.1858, 0.5982], ["C", "2i", 0.3238, 0.4073, 0.6685], ["C", "2i", 0.3497, 0.3477, 0.2157], ["C", "2i", 0.3538, 0.7941, 0.347], ["C", "2i", 0.3636, 0.5401, 0.3101], ["C", "2i", 0.4673, 0.2732, 0.1252], ["C", "2i", 0.4773, 0.6325, 0.3338], ["H", "2i", -0.0147, 0.3043, 0.8721], ["H", "2i", 0.0493, 0.0923, 0.2994], ["H", "2i", 0.1198, 0.6736, 0.917], ["H", "2i", 0.0306, 0.5851, 0.6491], ["H", "2i", 0.1821, 0.5124, 0.8022], ["H", "2i", 0.0865, 0.338, 0.6464], ["H", "2i", 0.197, 0.4313, 0.1694], ["H", "2i", 0.238, 0.7742, 0.409], ["H", "2i", 0.2224, 0.6613, 0.6579], ["H", "2i", 0.26, 0.0486, 0.8794], ["H", "2i", 0.3436, 0.2508, 0.3102], ["H", "2i", 0.3999, 0.1949, 0.1033], ["H", "2i", 0.3796, 0.8058, 0.8269], ["H", "2i", 0.4285, 0.8153, 0.0947], ["H", "2i", 0.4106, 0.9284, 0.4555], ["H", "2i", 0.4695, 0.3727, 0.0312], ["O", "2i", 0.1977, 0.5535, 0.3428], ["O", "2i", 0.4514, 0.4453, 0.2431], ["N", "2i", 0.2363, 0.3055, 0.6468], ["N", "2i", 0.4809, 0.8428, 0.4152], ["S", "2i", 0.1986, 0.0872, 0.5554]], "relaxed_in": "r²SCAN+rVV10", "starting_structure": "a measured one from the Crystallography Open Database"}, "values": {"gap_slope_with_pressure_meV_per_GPa": -90.6, "gap_slope_with_log_volume_eV": 1.18, "least_direct_gap_slope_with_log_volume_eV": 0.81, "hydrostatic_bulk_modulus_GPa": 13.0}, "ground_state": {"method": "r²SCAN+rVV10", "program": "dft", "energy_above_hull_meV_per_atom": 163, "band_gap_eV": 2.98, "magnetic_order": "none"}, "notes_on_the_results": {"notes": ["With 2% less and more volume (steps of 0.02 in ln V), and the shape and atoms relaxed, the pressure changes by +0.29 and −0.23 GPa, which is a bulk modulus of 13.0 GPa. Each 1% of volume changes a by 0.19%, b by 0.45% and c by 0.21%, and the angles too.", "The r²SCAN+rVV10 gap changes by −25 meV when squeezed and by +22 meV when stretched, so dE/d ln V is 1.18 eV and dE/dP is −90.6 meV per GPa.", "The least direct gap changes by −17 meV when squeezed and by +15 meV when stretched, so its dE/d ln V is 0.81 eV and its dE/dP is −62.2 meV per GPa.", "A slope of under 1 eV in the volume is within the method's error, so even its sign is unsure.", "The remaining notes are on the crystal's structure and ground state.", "Its volume ends 8% smaller than in the measured structure from which it began. The calculation leaves out thermal and zero-point expansion."]}, "run_times": {"this_property": ["r²SCAN+rVV10 relaxation in a fixed cell, 11 runs (70 atoms, 64 k-points): from 31 s (1 step) to 3.0 min (11 steps) on 16 vCPUs (Intel Xeon), summing to 24 min.", "r²SCAN+rVV10 single point with band energies, 3 runs (70 atoms, 24 k-points, bands at 66 k-points): 28 to 76 s each on 16 vCPUs, summing to 2.4 min.", "Together these used 7.0 vCPU-hours."]}}